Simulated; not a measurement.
{"film": "amorphous In–Zn oxide (In:Zn = 5:1)", "defect": "one H in an oxygen vacancy", "method": "Plane-wave PAW DFT in VASP 6.6.1, with the potentials In_d, Ga_d_GW, Zn, O and H, at 450 eV, in a periodic amorphous cell of about 72 metal atoms, made self-consistent at the one k-point (¼, ¼, ¼). Each run begins with a rough one in PBEsol, which in a charged cell gives a BRMIX warning, as it starts from neutral atoms. Every run is a single point at a structure that r²SCAN relaxed in our DFT code, in a cell that a learned potential had quenched. A defect's structure is a minimum from a search about one site. It needn't be the lowest there, nor its charge the stable one. The cell has one defect for about 100 O, and a uniform background cancels any charge. Its O are matched to the perfect film's by the least movement, which also names any vacant site, and a distance from the defect is from the nearest of that site and its H. r²SCAN and LAK are meta-GGAs, and HSE06 is a screened hybrid. A shift is a core electron's binding energy, as XPS sees it, less its element's mean in the perfect cell. An initial-state shift has no hole, and is that of the depth of r²SCAN's 1s level, for the metals too. A shift with the hole comes from the cost in total energy of taking an electron from one atom's O 1s, In 3d, Ga 2p or Zn 2p shell and out of the cell, while the valence electrons relax, without spin, and the atoms and the other core electrons are held. That cost less the 1s level's depth is set against its mean over eight O, or two atoms of that metal, drawn at random from the perfect cell, and the difference is added to the initial-state shift. A defect's cell is aligned with the perfect one on the levels of the half of the atoms that lie furthest from the defect. The atoms described are any hydroxyl's O, the nearest metal to any H on metal and, where electrons are trapped, the nearby metal or pair of metals whose spheres gain most s electrons in r²SCAN. Beside an H, those must also match the metals that hold the electrons in our DFT code. If that leaves no O or no metal, the most changed one is added, which is that within 4 Å whose 1s level the defect moves most, up or down. In, Ga and Zn count as bonded to O within 2.65, 2.35 and 2.5 Å, and to H within 2.45, 2.2 and 2.25, and H to O within 1.3.", "film's_making": "The film is modelled by 7 cubic, periodic and stoichiometric cells of 174 atoms, with no surface and no hydrogen of their own. A learned potential cooled each from a melt, at 30 K/ps from 1,900 to 700 K, at no pressure. Most compositions were cooled more slowly, but those like this one then tend to crystallise. 1 more of this film's cells was dropped for beginning to crystallise. r²SCAN relaxed the cells to zero pressure, though a cube keeps a shear stress of about 1 GPa, and aged them: it put a vacancy (neutral, and +2) or a proton at each O, or a hydride beside each metal atom, relaxed, undid that and relaxed again, and kept any form that was over 0.04 eV lower with no O–O or metal–metal bond. A wider search can still find lower ones. A sputtered or ALD film isn't made so, and its structure may differ.", "known_errors": "An initial-state shift can have the wrong sign beside a defect: in our first 450 or so defects, r²SCAN's hole added 0.4 to 1.0 eV at a hydroxyl, and took 0.3 to 1.0 eV from a metal with trapped electrons, 0.2 ± 0.1 from a hydride's metal and 0.1 ± 0.2 from an O beside a vacancy. Beside a charged defect that was alone, with no free carriers, the shifts would be roughly 0.2 eV higher for each positive charge and lower for each negative one, which can be 100% of them, and that isn't added. The few drawn atoms leave the zero of the shifts with a hole unsure by about 0.04 eV, or 8% of a shift of 0.5 eV. In five defects' cells, a cutoff of 600 eV or four k-points moved r²SCAN's shifts by at most 0.01 eV, or 2% of their mean size. Between gases, such shifts were within about 5% of those of PySCF with all electrons, though each metal had only two or three gases. No larger cell was tried, and no second code has repeated a film.", "lab_check": "Against hydroxyls' measured O 1s shifts in eight crystalline hydroxides and oxyhydroxides, r²SCAN's were 14% (0.16 eV) off on average, mostly too small, which passes our bar of 25%. LAK's and HSE06's were 12% off. In amorphous InGaZnO₄, ZnGa₂O₄ and ZnAl₂O₄, seven separations of O 1s from a metal's line, less the same in that metal's own oxide, were 92% (0.23 eV) off in r²SCAN, which misses that bar, though the sources themselves scatter by 0.1 to 0.3 eV. The shifts of metal–metal bonds in GaSe and InSe had the right sign and were 33% too small, but are too few for a test. No shift at a vacancy or a hydride was checked.", "series": "XPS shifts: single H atoms in oxygen vacancies in amorphous In–Zn oxide (In:Zn = 5:1)", "cell": {"name": "cell 5, site 156", "atoms_with_no_defect": "In60 Zn12 O102", "side_Å": 13.24, "film's_density_g/cm³": 6.63}, "charge": "+1", "hydrogen_is": "H on metal", "metals_about_the_vacant_site_in_the_perfect_film": "In3", "atoms_within_4_Å_of_the_defect_or_described_below,_by_their_numbers_in_this_cell,_xyz_in_Å": "the vacant site: 0.01 -0.39 0.09; H 173: 0.00 0.00 0.00; In 25: -0.16 0.73 -1.62; In 55: -0.22 0.65 2.09; O 135: 0.20 -1.47 2.13; In 0: -0.54 -2.70 0.66; O 124: -2.33 -0.03 -1.64; O 77: 2.09 1.50 -1.38; O 78: 0.71 2.47 1.41; O 94: -0.71 -2.86 -1.42; Zn 63: 2.09 -1.50 2.05; O 116: 2.99 0.03 1.16; O 136: -2.18 0.33 2.40; O 170: -0.23 2.72 -2.07; O 123: -2.33 2.58 0.40; O 167: -0.23 -0.22 -3.51; O 137: -2.68 -2.64 0.43; In 33: 2.99 1.98 0.50; In 36: -1.71 -1.72 -3.04; O 104: 1.25 0.70 3.64", "atoms": [{"line": "O 1s of atom 135", "is": "the most changed O within 4 Å", "neighbours_(and_how_many_O_each_metal_has)": "Zn at 1.89 Å (4 O), In at 2.06 Å (5 O), In at 2.16 Å (4 O), In at 2.45 Å (6 O)", "from_the_defect_Å": 2.31, "in_the_perfect_film": "Zn at 1.89 Å (4 O), In at 2.13 Å (6 O), In at 2.19 Å (6 O), In at 2.23 Å (5 O)", "moved_from_there_Å": 0.33, "initial-state_shift_in_r²SCAN_eV": 0.69, "of_which_the_change_from_the_perfect_film_eV": 0.67, "shift_with_the_hole_eV": {"r²SCAN": 0.71, "LAK": 0.68, "HSE06": 0.72}}, {"line": "In 3d of atom 25", "is": "the nearest metal to an H on metal", "neighbours": "O at 2.04, 2.11, 2.31 and 2.39 Å; H at 1.78 Å; nearest metal In at 3.23 Å", "from_the_defect_Å": 1.78, "in_the_perfect_film": "O at 2.03, 2.05, 2.12, 2.31 and 2.39 Å; nearest metal In at 3.22 Å", "moved_from_there_Å": 0.05, "initial-state_shift_in_r²SCAN_eV": 0.62, "of_which_the_change_from_the_perfect_film_eV": 0.43, "shift_with_the_hole_eV": {"r²SCAN": 0.45, "LAK": 0.43, "HSE06": 0.47}}], "other_atoms_within_4_Å": {"columns": "the atom (and its neighbours), its distance from the defect in Å, its initial-state shift in r²SCAN, and the change in that from the perfect film, in eV", "rows": ["In 55 (4 O and 1 H, was 5 O) 2.20 0.58 0.59", "In 0 (5 O, was 6 O) 2.44 0.37 0.36", "O 124 (In4) 2.85 0.11 0.09", "O 77 (In4) 2.92 0.18 0.02", "O 78 (In4) 2.93 0.46 0.10", "O 94 (In4) 2.98 0.43 0.25", "Zn 63 (4 O) 3.06 0.18 0.07", "O 116 (In3Zn) 3.19 -0.07 0.04", "O 136 (In3) 3.26 -0.33 0.20", "O 170 (In3) 3.43 0.18 0.00", "O 123 (In3) 3.50 -0.49 0.03", "O 167 (In4) 3.52 0.12 0.12", "O 137 (In4) 3.53 0.23 0.20", "In 33 (6 O) 3.63 -0.10 0.01", "In 36 (6 O) 3.82 -0.16 0.06", "O 104 (In3) 3.91 0.28 0.11"]}, "initial-state_shifts_in_r²SCAN_of_the_cell's_101_O": {"mean_change_from_the_perfect_film_of_the_12_within_4_Å_eV": 0.15, "greatest_eV": {"here": 0.93, "at_the_same_sites_in_the_perfect_film": 0.92}, "number_over_+0.8_eV": {"here": 1, "at_the_same_sites_in_the_perfect_film": 1}}, "rough_addition_to_the_shifts_beside_the_defect_if_it_were_alone,_with_no_background_or_free_carriers,_as_a_point_charge_in_the_film's_calculated_static_permittivity_eV": 0.16, "mean_seconds_for_one_hole_on_16_vCPUs,_with_the_last_two_starting_from_r²SCAN's_orbitals": {"the start in PBEsol": 206, "r²SCAN": 322, "LAK": 526, "HSE06": 2226}, "run_times": ["r²SCAN ground state, with core levels and field gradients, in VASP, 2 runs (174 atoms): 475 to 926 s each on 16 vCPUs (AMD EPYC, Intel Xeon).", "single points with a core hole in r²SCAN, then LAK, then HSE06, in VASP, 2 runs (174 atoms): 3,106 to 3,460 s each on 16 vCPUs (AMD EPYC).", "LAK ground state, with core levels and field gradients, in VASP (174 atoms): 505 s on 16 vCPUs (AMD EPYC).", "HSE06 ground state, with core levels and field gradients, in VASP (174 atoms): 3,380 s on 16 vCPUs (AMD EPYC)."]}